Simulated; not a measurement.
{"formula": "Sr3P3N7", "space_group": "P2/c", "property": "electric field gradients and quadrupole couplings", "method": {"name": "r²SCAN", "program": "dft", "known_error": "In our tests on 74 crystals, 83 quadrupole couplings of various elements lay typically 10% from the measured ones, and within 25% four times in five, though small ones can be far off."}, "notes": ["The gradients are for atoms at rest. Vzz is the tensor's principal value of largest size. A coupling is the size of eQVzz/h, for the isotope's tabulated quadrupole moment Q (Stone, IAEA, INDC(NDS)-0833, 2021). A site's number counts its element's sites in the structure's order.", "The remaining notes are on the crystal's structure and ground state.", "The gap in r²SCAN is typically 20 to 30% too narrow, by our tests."], "caution": "Some of these results are doubtful; see the notes after them.", "values": {"sites": {"Sr1": {"Vzz_1e21_V_per_m2": 3.61, "asymmetry": 0.95, "isotope": "87Sr", "quadrupole_coupling_size_MHz": 26.6, "highest_NQR_line_MHz": 4.09}, "Sr2": {"Vzz_1e21_V_per_m2": -7.64, "asymmetry": 0.83, "isotope": "87Sr", "quadrupole_coupling_size_MHz": 56.3, "highest_NQR_line_MHz": 8.84}, "P1": {"Vzz_1e21_V_per_m2": 0.68, "asymmetry": 0.75}, "P2": {"Vzz_1e21_V_per_m2": -4.9, "asymmetry": 0.21}, "N1": {"Vzz_1e21_V_per_m2": 4.92, "asymmetry": 0.66, "Vzz_axis": "at 25° to its shortest bond (to P)", "isotope": "14N", "quadrupole_coupling_size_MHz": 2.43, "highest_NQR_line_MHz": 2.23}, "N2": {"Vzz_1e21_V_per_m2": 1.97, "asymmetry": 0.53, "Vzz_axis": "towards a neighbouring P", "isotope": "14N", "quadrupole_coupling_size_MHz": 0.975, "highest_NQR_line_MHz": 0.86}, "N3": {"Vzz_1e21_V_per_m2": 4.92, "asymmetry": 0.93, "Vzz_axis": "at 23° to its shortest bond (to P)", "isotope": "14N", "quadrupole_coupling_size_MHz": 2.43, "highest_NQR_line_MHz": 2.39}, "N4": {"Vzz_1e21_V_per_m2": 4.82, "asymmetry": 0.59, "Vzz_axis": "at 29° to its shortest bond (to P)", "isotope": "14N", "quadrupole_coupling_size_MHz": 2.38, "highest_NQR_line_MHz": 2.14}}}, "structure": {"cell": {"a": 6.897, "b": 7.439, "c": 7.09, "beta": 104.86}, "sites": [["Sr", "2e", 0, 0.0387, 0.25], ["Sr", "4g", 0.2371, 0.3964, 0.9497], ["P", "2f", 0.5, 0.1313, 0.25], ["P", "4g", 0.3257, 0.2068, 0.5754], ["N", "2f", 0.5, 0.7004, 0.25], ["N", "4g", 0.1094, 0.283, 0.5694], ["N", "4g", 0.3267, 0.014, 0.0996], ["N", "4g", 0.3826, 0.2669, 0.3667]], "relaxed_in": "r²SCAN", "starting_structure": "a calculated one from the Open Quantum Materials Database"}, "ground_state": {"method": "r²SCAN", "program": "dft", "energy_above_hull_meV_per_atom": 0, "magnetic_order": "none"}, "notes_on_the_results": {"notes": ["By Löwdin's projections, N1's p orbital along the axis of Vzz holds 1.31 electrons, and the two across it 1.59 each on average; N3's p orbital along the axis of Vzz holds 1.31 electrons, and the two across it 1.59 each on average; N4's p orbital along the axis of Vzz holds 1.30 electrons, and the two across it 1.58 each on average. These counts move charge from anions to cations, so they compare only between sites with like neighbours, and to about 0.03 electron. In our tests such counts followed large changes of a gradient, but not always those of about 10%.", "Where the asymmetry is near 1, Vzz's sign and axis say little."]}, "run_times": {"this_property": ["r²SCAN single point with electric field gradients (26 atoms, 120 k-points): 9 s on 16 vCPUs (AMD EPYC).", "r²SCAN single point (26 atoms, 120 k-points): 14 s on 16 vCPUs (AMD EPYC).", "Together these used 6.1 vCPU-minutes."]}}